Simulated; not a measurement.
{"formula": "Ti2PdAl3", "space_group": "P6_3/mmc", "property": "Bader charges", "method": {"name": "r²SCAN, with Bader's analysis of the density", "program": "our DFT code", "known_error": "In our tests on over 100 crystals, our DFT code's and VASP's mean charges of an element differed by 0.01 e in the median, and by about 0.3 e at most, in perchlorates, where our DFT code's match a calculation with all the electrons."}, "notes": ["A Bader charge is not an oxidation state: in a salt it's usually smaller, and in an alloy it also counts how the atoms share the space.", "Our own script averages the atoms' charges, and gives any maximum of the density on a bond between two like atoms of a non-metal or metalloid to those atoms.", "Electrons between the atoms, as in an electride, count as an atom's unless the density has a maximum there.", "The remaining notes are on the crystal's structure and ground state.", "r²SCAN can give a metal moments that are too large, or that the real one lacks, and can choose the wrong order."], "structure": {"cell": {"a": 5.205, "c": 8.049}, "sites": [["Ti", "4f", "1/3", "2/3", 0.0685], ["Pd", "2a", 0, 0, 0], ["Al", "6h", 0.8295, 0.659, 0.25]], "relaxed_in": "r²SCAN", "starting_structure": "a calculated one from the Alexandria database"}, "values": {"mean_charges_e": {"Ti": 1.1, "Pd": -3.33, "Al": 0.38}, "mean_basin_volumes_Å3": {"Ti": 12.8, "Pd": 28.9, "Al": 13.3}}, "ground_state": {"method": "r²SCAN", "program": "our DFT code", "energy_above_hull_meV_per_atom": 0, "magnetic_order": "ferromagnetic"}, "run_times": {"this_property": ["Our DFT code, r²SCAN single point with Bader charges (12 atoms, 864 k-points, spin-polarised): 26 s on 16 vCPUs (AMD EPYC)."]}}